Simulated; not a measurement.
{"formula": "Bi3AuO6", "space_group": "Cmc2_1", "property": "relaxed structure and formation energy", "method": {"name": "r²SCAN", "program": "dft", "known_error": "On oxides and halides in our tests, it missed measured formation enthalpies by 0.07 eV per atom and volumes by 1% on average. Its competing phases and elements may have used any of our builds. Put on one zero, their energies agreed within 0.13 meV per atom in nine of ten, but about one magnetic run in fifty ended in another state."}, "notes": ["The values with spin–orbit coupling rest on a further run, with no atom moved. All the others leave it out. In our tests on four compounds of Pb, formation energies lay 0.12 eV per atom below measured enthalpies on average without the coupling, and 0.03 below with it.", "The hull is built from a list of measured and predicted phases of these elements, in the same method. Most of those were relaxed by a learned potential and then loosely by DFT, which in a few left the potential's cell as it was.", "In our tests the cohesive energies of 22 transition metals missed by 0.4 eV per atom on average, and a compound carries its elements' errors in proportion.", "Without spin–orbit coupling, which lowers free atoms of Tl, Pb, Bi and Po, the cohesive energy is too high.", "A label such as Bi1 counts that element's sites, in the structure's order.", "The formation energy is relative to rhombohedral Bi, fcc Au and O₂ molecules.", "Our list of phases has no other structure of this formula, so none was compared.", "In our tests on compounds of Rh, Ir, Pd, Pt or Au with oxygen or a halogen, the gap in r²SCAN was typically 30 to 50% narrower than HSE06's, which may itself be too wide."], "structure": {"cell": {"a": 8.68, "b": 13.442, "c": 5.573}, "sites": [["Bi", "4a", 0, 0.0918, 0], ["Bi", "8b", 0.2322, 0.3791, 0.049], ["Au", "4a", 0, 0.3051, 0.4354], ["O", "4a", 0, 0.1695, 0.5883], ["O", "4a", 0, 0.4269, 0.2337], ["O", "8b", 0.1529, 0.0049, 0.7595], ["O", "8b", 0.2309, 0.3059, 0.4092]], "relaxed_in": "r²SCAN", "before_relaxation": {"source": "a calculated one from the Alexandria database", "space_group": "Cmc2_1", "cell": {"a": 8.881, "b": 13.575, "c": 5.739}, "sites": [["Bi", "4a", 0, 0.0883, 0], ["Bi", "8b", 0.2387, 0.3758, 0.0513], ["Au", "4a", 0, 0.3026, 0.4261], ["O", "4a", 0, 0.1717, 0.6018], ["O", "4a", 0, 0.4173, 0.2033], ["O", "8b", 0.1527, 0.003, 0.7622], ["O", "8b", 0.2298, 0.3028, 0.4063]]}}, "values": {"formation_energy_eV_per_atom": -0.986, "energy_above_hull_meV_per_atom": 54, "cohesive_energy_eV_per_atom": 3.72, "band_gap_eV": 1.89, "gap_is_direct": false, "least_direct_gap_eV": 1.98, "density_g_per_cm3": 9.4, "volume_Å3_per_atom": 16.25, "magnetic_order": "none", "formation_energy_with_spin_orbit_eV_per_atom": -0.862, "band_gap_with_spin_orbit_eV": 1.84, "least_direct_gap_with_spin_orbit_eV": 1.92, "dimensions_of_bonding": 3, "is_polar": true, "nearest_neighbours_Å": {"Au–O": 1.99, "Bi–O": 2.19}, "neighbours": {"Bi1": "7 O at 2.22 to 2.76 Å", "Bi2": "6 O at 2.19 to 2.63 Å", "Au": "4 O (1 at 1.99 and 3 at 2.01 Å) [AuO₄ square]", "O1": "1 Au at 2.01 Å and 3 Bi (2 at 2.42 and 1 at 2.52 Å)", "O2": "1 Au at 1.99 Å and 2 Bi at 2.35 Å", "O3": "4 Bi at 2.19 to 2.54 Å", "O4": "1 Au at 2.01 Å and 3 Bi (1 at 2.24, 1 at 2.63 and 1 at 2.76 Å)"}, "shortest_distances_of_other_pairs_Å": {"Bi–Au": 3.11, "Bi–Bi": 3.45}, "lowest_mixture_of_other_formulas": [{"formula": "Bi4Au2O9", "space_group": "Pbca", "share_of_atoms": 0.75, "formation_energy_eV_per_atom": -0.959, "structure_is_from": "the Materials Project"}, {"formula": "Bi2O3", "space_group": "P2_1/c", "share_of_atoms": 0.25, "formation_energy_eV_per_atom": -1.284, "structure_is_from": "the Materials Project"}], "energy_above_that_mixture_meV_per_atom": 54}, "notes_on_the_results": {"notes": ["DFT reaches this structure both by itself and after a learned potential has taken the relaxation's first steps. No distortion of lower symmetry was looked for, except any that an order of spins or orbitals brings, so the crystal may be unstable against one.", "Through its 7 O, Bi1 shares faces with 2 Bi, edges with 4 Bi, and corners with 4 Bi and 3 Au. Through its 6 O, Bi2 shares a face with 1 Bi, edges with 1 Bi and 2 Au, and corners with 8 Bi (Bi–O–Bi 104 to 147°). Through its 4 O, Au shares edges with 4 Bi, and corners with 3 Bi.", "The relaxed crystal is itself among the listed phases, one from Alexandria.", "No moments survive from a start with parallel spins.", "The band gap is indirect, from Γ to the zone-boundary point k = (0, 1, 0). The least direct gap lies at Γ. Here k is in the reciprocal axes of the conventional cell."]}, "run_times": {"relaxation_and_ground_state": ["The learned potential PET-MAD, first guess at the structure, which DFT may not use (20 atoms): 16 s on 4 vCPUs (Intel Xeon).", "r²SCAN single point, 4 runs (20 atoms): from 13 s (24 k-points) to 38 s (120 k-points) on 4 vCPUs (AMD EPYC), summing to 1.8 min.", "r²SCAN relaxation (20 atoms, 36 k-points, 8 steps): 14 s on 16 vCPUs (AMD EPYC).", "r²SCAN relaxation (20 atoms, 24 k-points, 9 steps): 33 s on 4 vCPUs (AMD EPYC).", "r²SCAN single point with band energies (20 atoms, 36 k-points, bands at 58 k-points): 15 s on 16 vCPUs (AMD EPYC).", "r²SCAN single point with band energies (20 atoms, 36 k-points, bands at 16 k-points): 25 s on 4 vCPUs (AMD EPYC).", "r²SCAN+SOC single point with band energies (20 atoms, 24 k-points, bands at 11 k-points): 24 s on 16 vCPUs (AMD EPYC).", "Together these used 26 vCPU-minutes."]}}